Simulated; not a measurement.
{"formula": "Ti4FeRh", "space_group": "P4/mmm", "property": "magnetic ground state among collinear orders", "method": {"name": "r²SCAN", "program": "dft", "known_error": "On metals of V to Ni other than oxides and halides in our tests, it told rightly whether a magnet has a net moment or is an antiferromagnet in 82 of 96, made strong magnets' net moments 14% too large on average, and gave moments to 13 of 22 that have no magnetic order. Its competing phases and elements may have used any of our builds. Put on one zero, their energies agreed within 0.13 meV per atom in nine of ten, but about one magnetic run in fifty ended in another state."}, "notes": ["The moments are spins alone, and a site's is that within a sphere whose radius is about 0.4 of its atom's shortest bond.", "A label such as Ti2 counts that element's sites, in the structure's order.", "Moments that are too large can reverse the polarisation's sign, as they do in iron.", "r²SCAN puts the magnetic metals Cr, Fe and Co too low in energy beside many of their compounds, so one that has been made can seem unstable, most of all where that element is among its competing phases.", "In our tests r²SCAN made most magnetic metals' net moments too large, a few by over half. A weak moment can be several times too large, and even a large one may not be real."], "caution": "Some of these results are doubtful; see the notes after them.", "structure": {"cell": {"a": 3.022, "c": 9.654}, "sites": [["Ti", "2g", 0, 0, 0.3356], ["Ti", "2h", 0.5, 0.5, 0.1495], ["Fe", "1a", 0, 0, 0], ["Rh", "1d", 0.5, 0.5, 0.5]], "relaxed_in": "r²SCAN", "starting_structure": "a calculated one from the Open Quantum Materials Database"}, "values": {"magnetic_order": "ferrimagnetic", "kind_of_order_is_decided_in_this_method": false, "net_moment_μB_per_formula_unit": 0.19, "magnetisation_T": 0.024, "site_moments_μB": {"Ti2": -0.21, "Fe": 0.77}, "spin_polarisation_at_fermi_level_percent": -12, "list_of_orders": [{"order": "spins opposed in none of the Fe–Fe pairs at 3.02 Å and all at 9.65 Å", "energy_meV_per_magnetic_atom": -1.8}, {"order": "parallel spins on Fe", "energy_meV_per_magnetic_atom": 0.0}, {"order": "no moments", "energy_meV_per_magnetic_atom": 0}]}, "ground_state": {"method": "r²SCAN", "program": "dft", "energy_above_hull_meV_per_atom": 41}, "notes_on_the_results": {"notes": ["By their coarse meshes of k-points, the list's energies can be several meV off.", "The polarisation is averaged over about 0.1 eV, and is negative since it favours the minority spin.", "The magnetic order is undecided, since the lowest states are too close to rank with confidence. The values are for one of them. The sites' moments are largely cancelled by an opposed spin that is spread over the other atoms and between them. DFT often gives a metal weak moments that the real one lacks, so this one's may not be real.", "This is the lowest state found from 12 collinear starts. The list's distances and energies, per Fe, are from rougher runs with fewer k-points, on the structure relaxed from parallel spins. With the two compared states relaxed and with the full k-points, the best other state lies within 0.1 meV per Fe of it."]}}